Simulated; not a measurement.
{"fragment": "Al(N(CH3)2)2", "formula": "AlC4H12N2", "face": "Al₃Ta(110)", "about": "Part of a network of reactions for the thermal atomic layer deposition of Al3Ta on itself. The slab was cut from the crystal at rev-vdW-DF2's lattice (a = 3.846, c = 8.550 Å), and is 8.1 Å thick, with its lowest 57% of atoms held and Al outermost. In rev-vdW-DF2 it had the lowest surface energy of 23 endings of 9 low-index faces that aren't polar, each in its smallest cell, at chemical potentials midway between those of the film's equilibria with its two neighbouring solids. In rev-vdW-DF2's tests of this slab with Cl, CO and an adatom, a finer k-mesh than the energies' moved an energy of adsorption by up to 0.01 eV (0.7%), a wider cell (where the site was the same) by 0.01 eV (0.6%), and more held layers by 0.04 eV (2.3%), where the percentages are of those energies' mean size.", "method": "Plane-wave PAW DFT. rev-vdW-DF2 made the structures and vibrations, from starts that learned potentials proposed, and r²SCAN+rVV10, optB88-vdW and RPBE are single points on those structures. optB88-vdW is close kin to rev-vdW-DF2, so their agreement shows little, and RPBE has no dispersion, so it binds large fragments too weakly. A star marks what is adsorbed. Each fragment is alone in its cell on a clean face, where a film that grows is crowded and rough. Energies are electronic, with no zero-point energy unless they say so. The slab is Al66Ta18, with its lowest 48 atoms held, in a cell of 1.40 nm² by 25 Å, with a dipole correction. Its k-mesh is 2×2 shifted for structures and 3×3 for energies, which are extrapolated from a Gaussian smearing of 0.2 eV. Each energy had a search for lower electronic states. rev-vdW-DF2's also tested for a magnet, and the other methods have spin only where it found one. Free molecules and solids were relaxed in rev-vdW-DF2 too, in cells and meshes of their own, and each method has one cutoff for them and the slab. Atoms count as bonded within 1.22 times the sum of their covalent radii plus 0.1 Å, and hollows of different stacking aren't told apart. Wavenumbers are with the slab held still, so by the reduced mass the stretch of a bond to one of its atoms is too low, by up to about half where that atom is much the lighter.", "search": "The learned potential PET-MAD relaxed 112 starts, which were made by docking it at random sites. It then tried 96 changes to the lowest. Another learned potential relaxed 144 more starts. DFT relaxed 2 of the proposed structures.", "known_errors": ["Against 9 binding energies of H, O and small molecules on Ru, Rh and Ir, derived from measurements, the mean absolute error was 0.33 eV (29% of the mean size) in rev-vdW-DF2, 0.49 (43%) in r²SCAN+rVV10, 0.33 (29%) in optB88-vdW and 0.29 (25%) in RPBE. In rev-vdW-DF2, all of them were too strong. RPBE's error is mostly that of NH₃ and two alkanes, which it binds too weakly or not at all. In rev-vdW-DF2, 7 differences between them of over 0.2 eV (0.61 on average) were 25% off, and 100% had the right sign. So rev-vdW-DF2 missed our pass mark (0.2 eV and 25%, with differences under 50% off and 85% right in sign). Trends between faces are barely tested. No measured case had a halogen, a precursor or a large ligand, or was on Mo or a compound.", "In all 26 whole reactions that were checked against tabulated enthalpies (of metal halides, carbonyls and RuO₄), all four methods put the way from the gaseous precursor to the film too far uphill, by a mean 1.6 to 1.9 eV a molecule (47% to 57% of the mean size). Their spread doesn't show this error, and how it's shared among the steps is unknown.", "A random 75 early fragments were searched again, about three times as hard and from another seed. In rev-vdW-DF2 that found a state over 0.1 eV lower (3% of a mean formation energy) in 6 of them, by at most 0.8 eV. The larger ones among them had had about 50 to 65 starts on PET-MAD, where later ones have 112."], "formation_energy_eV": {"reaction": "Al(solid) + 4 CH4(g) + 2 NH3(g) → Al(N(CH3)2)2* + 5 H2(g)", "rev-vdW-DF2": 1.33, "r²SCAN+rVV10": 1.72, "optB88-vdW": 1.12, "RPBE": 3.41, "range": "2.29 eV, 121% of their mean size (0.60 eV without RPBE)", "signs": "agree"}, "in_rev-vdW-DF2": {"bonded": "Al to 4 Al and 1 Ta; N to 1 Al (×2)", "bonds_to_the_slab_Å": {"Al1–Ta(s)": [2.58], "Al1–Al(s)": [2.77, 2.77, 2.88, 2.9], "N6–Al(s)": [2.14], "N15–Al(s)": [2.14]}, "own_bonds_Å": {"Al1–N6": 1.94, "C2–N6": 1.48, "N6–C7": 1.48, "Al1–N15": 1.94, "C11–N15": 1.48, "N15–C16": 1.48}, "bader_charge_e": -0.36, "bader_charges_e": {"Al1": 1.44, "C2": 0.29, "N6": -1.49, "C7": 0.28, "C11": 0.28, "N15": -1.49, "C16": 0.29}, "work_function_eV": {"clean": 4.01, "with_it": 3.16}, "d_band_centre_of_the_bonded_atoms_when_clean_eV": 0.47, "largest_move_of_a_slab_atom_Å": 0.18, "wavenumbers_cm-1": "63 84 85 101 119 143 174 184 196 236 238 247 259 271 276 328 373 398 416 505 545 886 888 1019 1020 1074 1074 1095 1095 1134 1135 1205 1206 1382 1383 1408 1410 1413 1414 1430 1431 1438 1440 1452 1456 2879 2883 2886 2888 2934 2936 2946 2946 2966 2967 2973 2974", "poses_and_their_eV_above_it_on_the_structures_mesh": [["Al to 4 Al and 1 Ta; N to 1 Al (×2)", 0.0], ["Al to 3 Al and 1 Ta; N to 1 Al (×2)", 0.17]], "structure_Å": "Al1 0.00 0.00 1.27; C2 0.50 -2.30 3.06; H3 0.28 -1.84 4.04; H4 1.18 -3.16 3.23; H5 -0.44 -2.68 2.63; N6 1.13 -1.32 2.14; C7 2.37 -0.81 2.76; H8 2.85 -0.07 2.09; H9 3.09 -1.63 2.93; H10 2.16 -0.33 3.73; C11 -2.36 0.83 2.76; H12 -2.15 0.35 3.73; H13 -3.07 1.66 2.94; H14 -2.85 0.10 2.10; N15 -1.12 1.33 2.14; C16 -0.48 2.30 3.06; H17 -0.25 1.84 4.04; H18 -1.14 3.17 3.23; H19 0.46 2.68 2.62; Ta(s) 0.01 0.01 -1.31; Al(s) 1.41 -2.12 0.17; Al(s) -1.39 2.13 0.17; Al(s) -1.40 -2.15 -0.04; Al(s) 1.42 2.16 -0.05"}, "run_times": ["a search for a fragment's poses with the learned potential PET-MAD (103 atoms): 866 s on 16 vCPUs (AMD EPYC).", "relaxations with a learned potential, and not DFT (103 atoms): 26 s on one shared H100.", "rev-vdW-DF2 relaxation of a slab, 3 runs (84 to 103 atoms): 35 to 192 s each on 16 vCPUs (AMD EPYC, Intel Xeon).", "rev-vdW-DF2 single point on a slab, with a search for lower electronic states, 3 runs (84 to 103 atoms): 18 to 246 s each on 16 vCPUs (AMD EPYC).", "r²SCAN+rVV10 single point on a slab, with a search for lower electronic states, 2 runs (84 to 103 atoms): 126 to 188 s each on 16 vCPUs (AMD EPYC).", "optB88-vdW single point on a slab, with a search for lower electronic states, 2 runs (84 to 103 atoms): 29 to 54 s each on 16 vCPUs (AMD EPYC).", "RPBE single point on a slab, with a search for lower electronic states, 2 runs (84 to 103 atoms): 28 to 48 s each on 16 vCPUs (AMD EPYC).", "rev-vdW-DF2 force constants of an adsorbate by finite differences in the DFT code, 4 runs (103 atoms): 323 to 695 s each on 16 vCPUs (AMD EPYC, Intel Xeon)."]}